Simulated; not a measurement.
{"formula": "LiSr2Ge3", "space_group": "Fmmm", "property": "orbital make-up of the electronic states", "method": {"name": "r²SCAN, with Löwdin's projections of the states", "program": "our DFT code", "known_error": "In our tests on 61 crystals, our DFT code and VASP agreed within 0.05 eV on a centre and 1 point on a share nine times in ten, but another choice of orbitals often changes a share by 10 to 60% of itself, and typically moves a centre by 0.1 eV, or by 0.3 for an early metal's d and 0.7 for a metal's p."}, "notes": ["Our DFT code projects the states on free atoms' orbitals, made orthogonal by Löwdin's method, and our own script averages over energy, so counts and shares are approximate.", "A shell's centre is the mean energy of the middle 80% of its filled states, over all its element's atoms, and its marks are the means around their 10% and 90% points. Its count includes its share of the bonds, so a formally empty shell has one too.", "Energies are from the Fermi level, and states are counted down to −17 eV. A shell may have gaps between its marks, so its centre is a mean and needn't be a level. Weight in a distant band can pull a mark far out, and the centre too.", "Densities of states are of both spins, and are converged to about 5%, except beside narrow peaks and in dips. Those at the Fermi level are averaged over about 0.1 eV, so beside a steep edge they take in its tail.", "The rest of the states lies in shells that aren't named, such as most elements' outer s, or in no orbital, as between the atoms. Most metals' empty p shells aren't projected on, so their neighbours' counts and shares take in part of that weight.", "The empty d shell of Sr is projected on for the shares, and not for the counts.", "The d shell of Sr is wide enough to take in part of the neighbours' states, so its weight at the Fermi level can be too high."], "values": {"filled_shells": {"Ge 4s": {"electrons_per_atom": 1.5, "centre_eV": -8.51, "lower_mark_eV": -10.7, "upper_mark_eV": -4.7}, "Ge 4p": {"electrons_per_atom": 3.5, "centre_eV": -2.4, "lower_mark_eV": -6.1, "upper_mark_eV": -0.9}}, "states_at_the_fermi_level_per_eV_per_atom": 0.18, "mean_states_per_eV_per_atom_in_ranges_from_the_fermi_level": {"−1.5 to 0 eV": 0.33, "−0.3 to 0 eV": 0.12, "0 to 0.3 eV": 0.23, "0 to 1.5 eV": 0.34}, "shares_at_the_fermi_level_percent": {"Ge 4p": 50, "Sr 4d": 38, "Ge 4s": 1, "the rest": 11}, "states_at_the_fermi_level_per_eV_per_atom_of_its_element": {"Sr 4d": 0.2, "Ge 4s": 0.003, "Ge 4p": 0.18}}, "structure": {"cell": {"a": 8.697, "b": 9.205, "c": 14.97}, "sites": [["Li", "8i", 0, 0, 0.1659], ["Sr", "8f", 0.25, 0.25, 0.25], ["Sr", "8h", 0, 0.2588, 0], ["Ge", "8i", 0, 0, 0.3341], ["Ge", "16n", 0.2497, 0, 0.0827]], "relaxed_in": "r²SCAN", "starting_structure": "a calculated one from the Materials Project"}, "ground_state": {"method": "r²SCAN", "program": "our DFT code", "energy_above_hull_meV_per_atom": 0, "magnetic_order": "none"}, "notes_on_the_results": {"notes": ["Within 1.5 eV of the Fermi level the density of states, per eV and atom and averaged over about 0.1 eV, is highest (0.62) at −0.90 eV. It stays above half of that from −2.73 to −0.58 eV, which reaches beyond those 1.5 eV. Within 1.5 eV of the Fermi level it is lowest (0.097) at −0.25 eV."]}, "run_times": {"this_property": ["Our DFT code, r²SCAN single point with density of states, 2 runs (12 atoms, 6×6×6 k-mesh, 11×11×11 k-mesh for the density of states): 37 to 39 s each on 16 vCPUs (AMD EPYC).", "Of these, the runs added for the analysis of the shells (methods run: r²SCAN) used 9.9 vCPU-minutes.", "Of these, the runs added for the analysis of the Fermi level (methods run: r²SCAN) used 10 vCPU-minutes.", "A calculation may also rest on runs that weren't added for it."]}}